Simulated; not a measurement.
{"formula": "GdCo2Si2", "space_group": "I4/mmm", "property": "surface energy and work function", "of": {"face": "(0 0 1)", "terminations": ["Si, with 2 Co at 1.17 Å beneath it as cut", "Gd, with Si at 1.28 Å beneath it as cut"]}, "method": {"name": "r²SCAN on a slab", "program": "dft", "known_error": "In our r²SCAN tests on four faces of Fe and Ni, work functions were 0.25 to 1.0 eV too low, and Fe's mean surface energy matched measurement; other magnets' are untested."}, "notes": ["The slab was started in the crystal's magnetic order, and no other was tried at the face.", "The surface stress is rough: in our test on one face of a metal, it went from 0.8 to 1.9 N/m with the mesh and the thickness.", "The moments are sizes, for each element's outermost atoms, however deep those lie. Each is within a sphere whose radius is about 0.4 of its atom's shortest bond, so a change in that bond at the face changes the value by that alone.", "The cut breaks 26.8 Gd–Co (3.12 Å), 26.8 Gd–Si (3.02 Å) and 6.7 Si–Si (2.55 Å) bonds per nm², for the two new faces together.", "The slab's two sides differ, so its energy and stress are their means, and any pair of numbers is in the order of the terminations.", "The slab is bare and stoichiometric. A learned potential (PET-OMat, with Tb for Gd) chose its cut and starting positions, from which r²SCAN relaxed it, with its middle held. A reconstruction may have been missed, and no other thickness was tried.", "The remaining notes are on the crystal's structure and ground state.", "r²SCAN can choose the wrong magnetic order in a metal."], "values": {"mean_surface_energy_J_per_m2": 1.77, "work_function_eV": [4.72, 2.85], "mean_tensile_surface_stress_averaged_over_directions_N_per_m": 0.7, "outer_atoms_move_out_from_slab_middle_A": [{"Si": -0.14}, {"Gd": -0.21}], "moment_within_spheres_of_topmost_atoms_μB": [{"Gd": 7.1}, {"Gd": 7.13}], "their_moment_within_spheres_in_the_crystal_μB": [{"Gd": 7.11}, {"Gd": 7.11}]}, "structure": {"cell": {"a": 3.863, "c": 9.795}, "sites": [["Gd", "2a", 0, 0, 0], ["Co", "4d", 0, 0.5, 0.25], ["Si", "4e", 0, 0, 0.3696]], "relaxed_in": "r²SCAN", "starting_structure": "a calculated one from the Materials Project", "slab": {"atoms": 20, "thickness_A": 19.6, "surface_cell": {"a": 3.86, "b": 3.86, "gamma": 90.0}}}, "ground_state": {"method": "r²SCAN", "program": "dft", "energy_above_hull_meV_per_atom": 0, "magnetic_order": "antiferromagnetic"}, "notes_on_the_results": {"notes": ["Another cut of this face gives 1.91 J/m²."]}, "run_times": {"this_property": ["The learned potential PET-OMat, first guess at the structure, which DFT may not use (10 atoms): 7 s on 4 vCPUs (Intel Xeon).", "The learned potential PET-OMat, screening and relaxations of candidate slabs, 3 runs (at most 96 atoms): from 34 s (1 face) to 92 s (13 faces) on 16 vCPUs, summing to 3.0 min.", "r²SCAN relaxation in a fixed cell (20 atoms, 100 k-points, spin-polarised, cell with vacuum, 5 steps): 4.7 min on 4 vCPUs (Intel Xeon Platinum 8124M).", "r²SCAN relaxation in a fixed cell (40 atoms, 50 k-points, spin-polarised, cell with vacuum, 4 steps): 8 s on one H100 GPU.", "r²SCAN relaxation in a fixed cell, 3 runs (spin-polarised, cell with vacuum): from 2.6 min (30 atoms, 40 k-points, 6 steps) to 4.0 min (50 atoms, 30 k-points, 6 steps) on 16 vCPUs (AMD EPYC), summing to 9.6 min.", "r²SCAN single point, 5 runs (spin-polarised): from 79 s (10 atoms, 1,372 k-points) to 9.0 min (40 atoms, 98 k-points, cell with vacuum) on 4 vCPUs, summing to 23 min.", "r²SCAN single point, 4 runs (spin-polarised): from 45 s (10 atoms, 1,596 k-points) to 2.5 min (30 atoms, 84 k-points, cell with vacuum) on 16 vCPUs (AMD EPYC), summing to 6.2 min.", "Together these used 6.9 vCPU-hours and 8 s of an H100.", "These runs were for 5 cuts of its faces together."]}}